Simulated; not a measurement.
{"formula": "Na2ZnCl4", "space_group": "Pnma", "property": "electronic permittivity and Born charges", "method": {"name": "HSE06 perturbation theory, with the ions held, on the structure from r²SCAN", "program": "our DFT code", "known_error": "In our tests of HSE06 on 19 crystals without moments, the electronic permittivity was typically 2% from the measured one, and at worst 35% too low."}, "notes": ["The indices and the reflectance, at normal incidence, hold well below the gap and above the vibrations, and the polarisability is by Clausius and Mossotti's relation. A single permittivity is a mean over directions, and the single index and the reflectance follow from the mean electronic permittivity. The principal indices are listed lowest first, and the birefringence is their spread.", "Tensors have x along a and y in the plane of a and b, and a Born tensor is that of the atom at its site's listed position, with a row for each direction of the field. An element's sites are numbered in the structure's order.", "The structure's stability wasn't tested in HSE06.", "The remaining notes are on the crystal's structure and ground state.", "The gap of a halide in r²SCAN is typically 25 to 35% too narrow, by our tests."], "caution": "Some of these results are doubtful; see the notes after them.", "structure": {"cell": {"a": 13.672, "b": 8.025, "c": 6.385}, "sites": [["Na", "4a", 0, 0, 0], ["Na", "4c", 0.23, 0.25, 0.4912], ["Zn", "4c", 0.4085, 0.25, 0.9116], ["Cl", "4c", 0.0623, 0.25, 0.7322], ["Cl", "4c", 0.4085, 0.25, 0.2626], ["Cl", "8d", 0.1656, 0.5255, 0.2595]], "relaxed_in": "r²SCAN", "starting_structure": "a calculated one from the Materials Project"}, "values": {"electronic_permittivity": 2.43, "refractive_index": 1.56, "principal_refractive_indices": [1.548, 1.552, 1.579], "birefringence": 0.031, "reflectance_below_the_gap": 0.048, "electronic_polarisability_Å3_per_formula_unit": 13.5, "electronic_permittivity_tensor": [[2.4, 0, 0], [0, 2.41, 0], [0, 0, 2.49]], "born_charges_e": [{"site": "Na1", "mean": 1.09, "tensor": [[0.96, -0.17, 0.05], [-0.13, 1.1, -0.09], [-0.02, 0.02, 1.2]]}, {"site": "Na2", "mean": 1.15, "tensor": [[1.25, 0, 0.04], [0, 1.14, 0], [-0.03, 0, 1.07]]}, {"site": "Zn", "mean": 1.84, "tensor": [[1.7, 0, 0.01], [0, 1.79, 0], [0.01, 0, 2.03]]}, {"site": "Cl1", "mean": -1.01, "tensor": [[-1.32, 0, -0.11], [0, -0.79, 0], [-0.07, 0, -0.92]]}, {"site": "Cl2", "mean": -1.02, "tensor": [[-0.75, 0, 0], [0, -0.76, 0], [0, 0, -1.55]]}, {"site": "Cl3", "mean": -1.02, "tensor": [[-0.92, 0.21, 0.08], [0.24, -1.24, -0.1], [0.06, -0.07, -0.92]]}]}, "ground_state": {"method": "r²SCAN", "program": "our DFT code", "energy_above_hull_meV_per_atom": 0, "magnetic_order": "none"}, "notes_on_the_results": {"notes": ["Those differ slightly, which adds to the error of any difference between the runs, and can by itself fail a check.", "The field's k-mesh was a little too coarse. So HSE06's response is corrected by two thirds of the change that r²SCAN shows from that mesh to a converged one, since HSE06's electronic permittivity changed by about that share in our tests. Uncorrected, the mean electronic permittivity is 2.42.", "The remaining notes are on the crystal's structure and ground state.", "Only estimates put some other structures of this formula higher, so one may still be lower. They rest partly on a stored DFT result in ABINIT's r²SCAN, shifted by a fit to the scale of our DFT code's r²SCAN, and partly on structures that a learned potential relaxed, and DFT didn't."]}, "run_times": {"this_property": ["Our DFT code, HSE06 single point (28 atoms, 4 k-points): 18 s on 16 vCPUs (AMD EPYC).", "Our DFT code, HSE06 DFPT permittivity and Born charges with their ground state (28 atoms, 4 k-points): 19 min on 16 vCPUs (AMD EPYC).", "Our DFT code, r²SCAN DFPT permittivity and Born charges with their ground state (28 atoms, 4 k-points): 68 s on 16 vCPUs (AMD EPYC).", "Our DFT code, r²SCAN DFPT permittivity and Born charges with their ground state (28 atoms, 18 k-points, further k-points of its own for the field's response): 21 s on 16 vCPUs (AMD EPYC).", "Together these used 5.6 vCPU-hours."]}}